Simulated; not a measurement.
{"formula": "LaFeWO6", "space_group": "Pc", "property": "Bader charges", "method": {"name": "r²SCAN+U (U = 2.5 eV on Fe and 3 eV on W), with Bader's analysis of the density", "program": "our DFT code", "known_error": "In our tests on over 100 crystals, our DFT code's and VASP's mean charges of an element differed by 0.01 e in the median, and by about 0.3 e at most, in perchlorates, where our DFT code's match a calculation with all the electrons."}, "notes": ["A Bader charge is not an oxidation state: in a salt it's usually smaller, and in an alloy it also counts how the atoms share the space.", "Our own script averages the atoms' charges, and gives any maximum of the density on a bond between two like atoms of a non-metal or metalloid to those atoms.", "The values leave out spin–orbit coupling.", "The remaining notes are on the crystal's structure and ground state.", "In our tests on oxides, the gap in r²SCAN with a U missed measured ones by 0.5 eV on average, and was about as often too wide as too narrow.", "r²SCAN+U can choose the wrong magnetic order, or give one to a crystal that really has none."], "structure": {"cell": {"a": 5.471, "b": 5.506, "c": 9.476, "beta": 125.25}, "sites": [["La", "2a", 0, 0.2226, 0], ["Fe", "2a", 0.2465, 0.2531, 0.7495], ["W", "2a", 0.7444, 0.2577, 0.25], ["O", "2a", 0.0251, 0.0243, 0.2733], ["O", "2a", 0.4365, 0.4691, 0.2135], ["O", "2a", 0.4831, 0.0071, 0.7191], ["O", "2a", 0.5638, 0.2574, 0.0038], ["O", "2a", 0.9342, 0.2438, 0.4911], ["O", "2a", 0.9882, 0.4756, 0.7796]], "relaxed_in": "r²SCAN+U (U = 2.5 eV on Fe and 3 eV on W)", "starting_structure": "a calculated one from the Alexandria database"}, "values": {"mean_charges_e": {"La": 2.2, "Fe": 1.98, "W": 3.2, "O": -1.23}, "mean_basin_volumes_Å3": {"La": 17.3, "Fe": 7.4, "W": 8.4, "O": 13.6}}, "ground_state": {"method": "r²SCAN+U", "program": "our DFT code", "energy_above_hull_meV_per_atom": 116, "magnetic_order": "antiferromagnetic"}, "run_times": {"this_property": ["Our DFT code, r²SCAN+U single point with Bader charges (36 atoms, 96 k-points, spin-polarised): 2.2 min on 16 vCPUs (AMD EPYC)."]}}